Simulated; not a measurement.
{"formula": "Ra2VF6", "space_group": "P2_1/c", "property": "magnetic ordering temperature, exchange couplings and magnons", "method": {"name": "r²SCAN+U (U = 1 eV on V) fit to collinear orders' energies, with a classical Monte Carlo", "program": "The DFT code and UppASD 6.0.2", "known_error": "On oxides and fluorides with a U it was mostly too low, and came within a quarter of the measured ordering temperature for 7 of 9 in our first test but only 1 of 11 in a second, where it gave 0.1 to 2 times the measured one, and it was far too high for a ferromagnetic iodide."}, "notes": ["These values belong to the calculated collinear order, which may well not be the real one, and another order would have others.", "The couplings are from the energies of collinear orders, with the relaxed crystal held. 17 runs were made, in cells of up to 36 atoms. The k-meshes have 16 to 36 points.", "The model leaves out anisotropy, which can hold a collinear order against a small gain.", "The Curie–Weiss temperature is much rougher than an ordering temperature, and can have the wrong sign where couplings compete.", "A coupling's neighbours are the number of such pairs that an atom of its first site has, on average.", "With the same couplings, quantum spins S would have mean-field and Curie–Weiss temperatures (S + 1)/S times as large as these classical ones.", "With a U the couplings and magnons may still be too strong. Classical spins order too low, which can hide that in the temperature.", "The values leave out spin–orbit coupling.", "The remaining notes are on the crystal's structure and ground state.", "Nearly all the compounds of Ra from which the hull is built are copies of like elements' compounds, so a missing competing phase is likelier than usual.", "In our tests on five chlorides and bromides, the gap in r²SCAN with a U was up to 1.5 eV too narrow. We have tested no fluoride, whose gap may be several eV too narrow.", "r²SCAN+U can choose the wrong magnetic order, or give one to a crystal that really has none."], "caution": "Some of these results are doubtful; see the notes after them.", "structure": {"cell": {"a": 5.554, "b": 7.177, "c": 9.607, "beta": 120.07}, "sites": [["Ra", "4e", 0.2855, 0.0954, 0.7332], ["V", "2a", 0, 0, 0], ["F", "4e", 0.1612, 0.0366, 0.2444], ["F", "4e", 0.1888, 0.7358, 0.0571], ["F", "4e", 0.3497, 0.144, 0.0362]], "relaxed_in": "r²SCAN+U (U = 1 eV on V)", "starting_structure": "a guess, made by putting other elements into another crystal's structure, with its cell estimated from like compounds, by learned potentials and a fit to DFT's volumes"}, "values": {"curie_temperature_K": null, "mean_field_temperature_K": null, "curie_weiss_temperature_K": -0.67, "model_keeps_the_order": false, "magnon_bandwidth_meV": null, "mean_spins_with_what_they_induce_μB": {"V": 3.0}, "chief_couplings": [{"pair": "V–V", "distance_Å": 5.55, "neighbours": 2, "J_meV": -0.07}, {"pair": "V–V", "distance_Å": 6.0, "neighbours": 4, "J_meV": 0.01}, {"pair": "V–V", "distance_Å": 6.33, "neighbours": 4, "J_meV": -0.01}, {"pair": "V–V", "distance_Å": 7.18, "neighbours": 2, "J_meV": -0.02}, {"pair": "V–V", "distance_Å": 8.35, "neighbours": 2, "J_meV": 0.0}, {"pair": "V–V", "distance_Å": 9.07, "neighbours": 2, "J_meV": 0.0}]}, "ground_state": {"method": "r²SCAN+U", "program": "dft", "energy_above_hull_meV_per_atom": 34, "magnetic_order": "ferromagnetic", "kind_of_order_is_decided_in_this_method": false}, "notes_on_the_results": {"notes": ["They are fitted to E = −Σ J e·e over pairs of unit vectors, so a positive J favours parallel spins. There are 6 couplings, out to 9.1 Å, which take in those of longer bonds. The fit has no separate term for one bond within that reach, at 9.07 Å, so its coupling is either missing or taken in by others. The fit misses the energies by 0.00 meV per spin, where those energies span 0.20 meV per spin. One of the orders lies 0.20 meV per spin below the calculated order.", "All of one atom's couplings add up to: V −0.17 meV.", "Cooled in UppASD, the model ends in a spiral with a period of about 9.3 Å, 0.20 meV per spin below this order. In that state the V–V pairs at 5.55 Å that are parallel in this order have a mean cosine of −1.00, and the V–V pairs at 6.33 Å that are parallel in this order have a mean cosine of −0.84.", "In a classical Monte Carlo (UppASD) the cooled state orders at 0.44 K, against 0.84 K in mean field. Since that state isn't the collinear order that was calculated, neither of its temperatures is given as a value.", "The remaining notes are on the crystal's structure and ground state.", "The magnetic order is undecided, since the lowest states are too close to rank with confidence.", "The gap depends on the order: in r²SCAN+U and on the same k-points, another state, with opposed spins and no net moment, has a gap that is 0.06 eV wider."]}, "run_times": {"this_property": ["r²SCAN+U single point, 16 runs (spin-polarised): from 17 s (36 atoms, 18 k-points) to 3.3 min (36 atoms, 16 k-points) on 16 vCPUs, summing to 18 min.", "r²SCAN+U single point (18 atoms, 36 k-points, spin-polarised): 63 s on 4 vCPUs (Intel Xeon).", "UppASD, classical Heisenberg Monte Carlo temperature scan with the model's ground state (2 spins and 16 couplings per cell, supercells of some thousands of spins): 37 s on 16 vCPUs (Intel Xeon).", "Together these used 5.1 vCPU-hours."]}}